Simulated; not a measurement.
{"material": "amorphous SiO₂/largely crystalline HfO₂ with an oxide layer of 75% Th and 25% B", "family": "dipole layers between amorphous silica and largely crystalline hafnia", "design": {"dopant": "B", "codopant": "Th", "share": 75}, "added_cations_1e14_per_cm2": {"B": 1.81, "Th": 5.44}, "method": "Learned potentials made this structure. NEP89 quenched the two films, and PET-MAD relaxed them, and then, with every mass set to 25 u, melted the middle of the stack at 5000 K, held it at 3200 K for 4.5 ps, cooled it to 1400 K in 9 ps and then to 100 K, and relaxed it. r²SCAN at 500 eV (PAW, Γ point, dipole correction) then relaxed it for up to 12 steps, towards 0.12 eV/Å. Atoms tagged 0 stayed where the potentials put them, and those tagged 2 moved as one body. The undoped stacks' and crystalline oxides' values were calculated beforehand in the DFT code, with the same PAW files. A threshold shift is the vacuum step of a blank, which is the same stack with a layer of HfO₂, less this stack's.", "check_against_measurements": "This method missed its check: for six elements, differences between mean shifts were 0.32 V off, where 0.25 was allowed and predicting no change gives 0.44. That supports a large change's direction, and not its size. The other quantities are unchecked. No measured shift was compared for B. No measured shift was compared for Th.", "limits": "There is no silicon channel, gate metal or fixed charge, and the layer was put at the interface by hand. The potentials have no explicit long-range electrostatics. PET-MAD's energies favour large dipoles more than r²SCAN's do, so it probably exaggerates differences between layers. The slab's free faces can set its gap. The melt's height is fixed by an assumed volume for each oxide, which the added thickness mostly repeats.", "note": "This is one small glass. Its step scatters from glass to glass by 0.6 to 1.2 V, depending on the layer, so only the mean of many is a prediction. A state's shares are as the DFT code divides it among the atoms, and another division would give other shares.", "zero_of_the_shifts": "The blank only adds HfO₂ to HfO₂, which should shift nothing, yet its vacuum step lies 0.26 ± 0.05 V from that of the stack with no layer, for an unknown cause. So the zero of these shifts is unsure by about that much, and those from the blank were mostly more negative than the measured ones.", "threshold_shift_of_all_cells_V": {"mean": -0.376, "standard_error": 0.064, "cells": 128, "mean_from_the_stack_with_no_layer": -0.111}, "r2SCAN": {"vacuum_step_hafnia_less_silica_eV": -1.231, "slab_gap_eV": 4.077, "highest_filled_state_shares": {"O": 0.94, "Si": 0.0, "Hf": 0.04, "B": 0.0, "Th": 0.02}, "lowest_empty_state_shares": {"O": 0.4, "Si": 0.0, "Hf": 0.6, "B": 0.0, "Th": 0.0}, "threshold_shift_V": -0.387, "largest_force_left_eV_per_angstrom": 0.083, "dopants": {"B": {"effective_coordination_number": 2.96, "oxygen_bond_angstrom": 1.369, "share_of_its_oxygens_on_Si": 0.5, "share_of_its_oxygens_on_Hf": 0.17}, "Th": {"effective_coordination_number": 4.92, "oxygen_bond_angstrom": 2.288, "share_of_its_oxygens_on_Si": 0.52, "share_of_its_oxygens_on_Hf": 0.44}}, "Si_O_Si_bridges": 39, "oxygens_on_one_Si": 18, "O_O_bonds": 0}, "structure_from_the_learned_potentials": {"cell_angstrom": [10.5, 10.5, 29.0], "elements": "O O O O Si O Si O O O O O Si O O Si Si Si O Si Si O O O Si O Si O O Si O O O Si O O O O O Si Si O O Si O O O O O Si Si O O O O O O Si Si O Si O O O Si Si O O Si O O Si O O Hf Hf O O O O O O O O O Hf Hf O Hf O Hf Hf Hf Hf O O Hf O Hf O O O O O O O O Hf Hf O Hf Hf Hf O O O Hf O O O O O O Hf O Hf O O O O O O Hf Hf O O O Hf O O O O Hf Hf O O O O B O Th Th O O Th O O B O O Th O Th O O Th O", "tags": "10110000110111101011100100001110110111110001000101110100000011100101001011211212112221121211122221221211121222221122222121121111121221211112221211111111111111111111111", "positions_angstrom": [[5.31, 6.428, 9.868], [8.443, 6.073, 7.574], [9.089, 8.801, 13.532], [5.387, 0.092, 11.768], [9.724, 2.888, 8.055], [2.887, 0.908, 7.759], [4.263, 3.494, 6.727], [10.034, 6.24, 5.564], [0.773, 9.194, 9.866], [2.74, 1.779, 10.279], [4.219, 4.968, 6.06], [9.703, 6.688, 9.922], [3.648, 1.75, 8.954], [8.935, 9.478, 16.56], [3.329, 8.25, 9.899], [7.697, 0.242, 5.585], [5.354, 10.077, 13.329], [8.454, 5.959, 5.94], [7.279, 1.656, 10.825], [1.905, 6.044, 11.844], [7.971, 4.966, 17.746], [3.634, 6.554, 7.922], [2.22, 6.694, 5.758], [4.288, 8.886, 13.438], [1.938, 1.7, 6.673], [7.77, 4.581, 5.35], [6.352, 8.117, 5.844], [4.83, 7.526, 5.7], [7.631, 5.105, 9.85], [5.339, 1.841, 15.486], [6.022, 5.046, 12.008], [3.028, 2.708, 5.971], [8.925, 8.887, 8.835], [8.972, 5.571, 9.033], [8.655, 2.882, 6.867], [9.345, 1.908, 9.297], [7.319, 7.252, 11.383], [0.564, 5.128, 11.835], [5.714, 3.246, 14.754], [8.906, 1.687, 10.841], [7.491, 9.409, 8.228], [9.236, 10.458, 5.141], [0.541, 7.594, 7.658], [2.11, 8.824, 10.763], [6.641, 9.567, 5.112], [3.904, 3.24, 8.319], [10.012, 4.357, 8.69], [6.829, 9.813, 9.652], [6.643, 8.289, 7.427], [3.771, 6.701, 9.53], [6.555, 5.925, 10.789], [2.425, 10.199, 11.498], [7.672, 0.173, 7.219], [1.403, 7.69, 11.726], [0.144, 10.117, 7.426], [0.609, 8.67, 5.257], [5.844, 3.1, 6.556], [0.024, 8.908, 8.506], [0.727, 7.261, 6.058], [7.322, 1.73, 5.032], [10.086, 4.157, 12.725], [1.046, 9.72, 14.724], [2.76, 5.812, 10.456], [1.306, 0.767, 5.501], [0.179, 10.134, 5.796], [6.131, 0.571, 10.439], [0.671, 2.4, 7.474], [8.812, 4.952, 13.296], [3.73, 6.478, 6.324], [7.495, 7.1, 5.298], [5.084, 1.14, 9.35], [7.357, 3.101, 5.939], [0.321, 3.192, 17.715], [6.635, 1.368, 16.331], [7.475, 7.103, 23.54], [0.861, 3.435, 19.605], [9.342, 5.27, 17.014], [8.623, 1.854, 23.967], [7.829, 3.396, 18.293], [8.949, 3.605, 22.154], [2.755, 3.866, 19.049], [2.162, 9.063, 19.665], [3.372, 5.35, 23.965], [0.975, 3.601, 21.962], [0.936, 8.853, 23.92], [0.94, 0.141, 19.861], [8.849, 9.06, 18.671], [8.624, 8.852, 23.968], [6.384, 3.786, 19.817], [6.224, 3.606, 21.955], [3.941, 2.018, 18.444], [0.256, 8.609, 16.228], [0.916, 7.227, 19.771], [7.475, 3.604, 23.541], [3.378, 8.857, 23.964], [6.182, 8.855, 23.909], [4.814, 8.856, 22.434], [7.572, 5.53, 19.29], [10.066, 8.854, 22.445], [3.378, 1.854, 23.963], [4.955, 0.791, 14.298], [3.694, 3.604, 22.146], [7.354, 7.834, 18.027], [10.355, 0.035, 18.232], [5.374, 1.913, 20.173], [3.699, 7.104, 22.154], [10.175, 8.885, 20.362], [4.814, 1.856, 22.434], [7.478, 0.102, 23.541], [0.934, 1.855, 23.922], [10.066, 1.855, 22.446], [2.228, 3.602, 23.544], [6.117, 10.404, 19.878], [10.329, 7.663, 18.133], [8.947, 7.107, 22.149], [6.178, 5.354, 23.912], [2.228, 7.104, 23.545], [6.225, 7.102, 21.953], [0.977, 7.106, 21.96], [5.16, 3.713, 18.273], [3.698, 0.106, 22.147], [5.02, 6.977, 18.193], [7.688, 0.356, 18.803], [2.233, 0.103, 23.546], [2.237, 1.534, 19.377], [6.373, 7.177, 19.801], [5.043, 6.415, 15.055], [10.272, 1.877, 20.356], [7.478, 8.818, 20.272], [0.93, 5.358, 23.913], [2.796, 5.39, 16.465], [8.62, 5.356, 23.964], [4.812, 5.353, 22.436], [3.638, 8.644, 18.294], [6.182, 1.856, 23.908], [4.935, 8.693, 20.234], [0.161, 5.323, 20.159], [3.793, 5.294, 18.145], [4.68, 8.714, 16.401], [8.951, 0.104, 22.155], [0.976, 0.103, 21.965], [6.226, 0.103, 21.955], [6.218, 7.481, 16.384], [10.062, 5.357, 22.44], [2.708, 6.019, 13.213], [0.67, 6.895, 15.305], [6.9, 9.641, 13.667], [0.461, 3.58, 13.972], [7.813, 8.687, 14.046], [4.028, 1.981, 16.485], [3.122, 7.624, 14.821], [6.652, 5.059, 14.11], [5.182, 5.362, 20.31], [9.462, 1.714, 15.062], [0.167, 0.854, 13.558], [9.558, 2.81, 11.86], [6.842, 5.433, 16.668], [2.383, 1.104, 11.417], [9.45, 0.274, 11.471], [7.46, 7.586, 14.776], [8.731, 1.468, 17.072], [2.66, 6.703, 19.018], [9.205, 8.256, 11.381], [1.886, 1.736, 12.468], [2.174, 8.61, 16.93], [0.689, 4.721, 15.941], [4.546, 0.035, 18.543]]}, "structure_after_r2SCAN": {"cell_angstrom": [10.5, 10.5, 29.0], "elements": "O O O O Si O Si O O O O O Si O O Si Si Si O Si Si O O O Si O Si O O Si O O O Si O O O O O Si Si O O Si O O O O O Si Si O O O O O O Si Si O Si O O O Si Si O O Si O O Si O O Hf Hf O O O O O O O O O Hf Hf O Hf O Hf Hf Hf Hf O O Hf O Hf O O O O O O O O Hf Hf O Hf Hf Hf O O O Hf O O O O O O Hf O Hf O O O O O O Hf Hf O O O Hf O O O O Hf Hf O O O O B O Th Th O O Th O O B O O Th O Th O O Th O", "tags": "10110000110111101011100100001110110111110001000101110100000011100101001011211212112221121211122221221211121222221122222121121111121221211112221211111111111111111111111", "positions_angstrom": [[5.268, 6.361, 9.877], [8.443, 6.073, 7.574], [9.087, 8.574, 13.552], [5.311, 0.021, 11.695], [9.724, 2.888, 8.055], [2.887, 0.908, 7.759], [4.263, 3.494, 6.727], [10.034, 6.24, 5.564], [0.774, 9.166, 9.868], [2.814, 1.694, 10.285], [4.219, 4.968, 6.06], [9.675, 6.689, 9.914], [3.677, 1.737, 8.941], [8.802, 9.26, 16.481], [3.32, 8.223, 9.926], [7.697, 0.242, 5.585], [5.322, 9.841, 13.198], [8.454, 5.959, 5.94], [7.261, 1.605, 10.853], [1.835, 5.983, 11.784], [7.912, 4.737, 17.658], [3.634, 6.554, 7.922], [2.22, 6.694, 5.758], [4.282, 8.625, 13.252], [1.938, 1.7, 6.673], [7.77, 4.581, 5.35], [6.352, 8.117, 5.844], [4.83, 7.526, 5.7], [7.613, 5.053, 9.802], [5.29, 1.571, 15.41], [6.021, 4.879, 11.932], [3.028, 2.708, 5.971], [8.924, 8.874, 8.802], [8.961, 5.559, 9.029], [8.655, 2.882, 6.867], [9.31, 1.882, 9.266], [7.283, 7.152, 11.373], [0.465, 5.109, 11.783], [5.647, 2.956, 14.64], [8.888, 1.647, 10.812], [7.491, 9.409, 8.228], [9.236, 10.458, 5.141], [0.541, 7.594, 7.658], [2.094, 8.787, 10.787], [6.641, 9.567, 5.112], [3.904, 3.24, 8.319], [10.012, 4.357, 8.69], [6.852, 9.782, 9.668], [6.643, 8.289, 7.427], [3.742, 6.674, 9.528], [6.53, 5.837, 10.762], [2.364, 10.16, 11.542], [7.672, 0.173, 7.219], [1.38, 7.64, 11.73], [0.144, 10.117, 7.426], [0.609, 8.67, 5.257], [5.844, 3.1, 6.556], [0.024, 8.908, 8.506], [0.727, 7.261, 6.058], [7.322, 1.73, 5.032], [10.052, 4.093, 12.69], [0.972, 9.73, 14.736], [2.68, 5.776, 10.391], [1.306, 0.767, 5.501], [0.179, 10.134, 5.796], [6.111, 0.542, 10.418], [0.671, 2.4, 7.474], [8.804, 4.813, 13.392], [3.73, 6.478, 6.324], [7.495, 7.1, 5.298], [5.132, 1.127, 9.277], [7.357, 3.101, 5.939], [0.268, 3.008, 17.593], [6.568, 1.136, 16.3], [7.447, 6.847, 23.42], [0.82, 3.187, 19.469], [9.272, 5.12, 16.951], [8.595, 1.597, 23.848], [7.788, 3.158, 18.173], [8.921, 3.348, 22.035], [2.723, 3.621, 18.958], [2.118, 8.821, 19.57], [3.345, 5.093, 23.846], [0.947, 3.344, 21.842], [0.908, 8.596, 23.801], [0.893, -0.108, 19.725], [8.788, 8.791, 18.572], [8.596, 8.595, 23.848], [6.322, 3.526, 19.689], [6.196, 3.349, 21.835], [3.897, 1.762, 18.328], [0.204, 8.519, 16.142], [0.869, 6.987, 19.646], [7.447, 3.347, 23.422], [3.351, 8.6, 23.844], [6.155, 8.598, 23.789], [4.787, 8.599, 22.315], [7.51, 5.276, 19.201], [10.039, 8.598, 22.326], [3.35, 1.598, 23.844], [4.929, 0.465, 14.271], [3.666, 3.347, 22.027], [7.311, 7.551, 17.942], [10.381, -0.276, 18.039], [5.319, 1.662, 20.063], [3.671, 6.848, 22.035], [10.121, 8.65, 20.247], [4.786, 1.599, 22.314], [7.45, -0.154, 23.421], [0.906, 1.599, 23.803], [10.038, 1.598, 22.327], [2.2, 3.346, 23.425], [6.084, 10.157, 19.765], [10.296, 7.436, 18.016], [8.919, 6.85, 22.03], [6.15, 5.098, 23.792], [2.2, 6.847, 23.426], [6.197, 6.846, 21.833], [0.949, 6.85, 21.841], [5.112, 3.458, 18.146], [3.67, -0.15, 22.028], [4.96, 6.73, 18.082], [7.694, 0.12, 18.752], [2.205, -0.153, 23.426], [2.17, 1.287, 19.215], [6.303, 6.918, 19.695], [4.982, 6.177, 14.996], [10.226, 1.619, 20.221], [7.425, 8.556, 20.167], [0.902, 5.102, 23.793], [2.712, 5.192, 16.38], [8.593, 5.1, 23.844], [4.784, 5.097, 22.317], [3.586, 8.409, 18.191], [6.154, 1.6, 23.788], [4.891, 8.445, 20.128], [0.127, 5.076, 20.045], [3.736, 5.049, 18.033], [4.654, 8.487, 16.302], [8.923, -0.153, 22.035], [0.949, -0.154, 21.846], [6.198, -0.154, 21.835], [6.171, 7.243, 16.302], [10.034, 5.1, 22.32], [2.651, 5.858, 13.135], [0.664, 6.8, 15.215], [6.9, 9.408, 13.424], [0.497, 3.45, 13.846], [7.771, 8.474, 13.956], [3.949, 1.726, 16.372], [3.1, 7.426, 14.74], [6.557, 4.812, 14.054], [5.131, 5.104, 20.197], [9.422, 1.652, 14.999], [0.263, 0.896, 13.52], [9.535, 2.796, 11.784], [6.774, 5.178, 16.579], [2.473, 1.067, 11.453], [9.467, 0.258, 11.452], [7.355, 7.398, 14.681], [8.697, 1.215, 16.981], [2.606, 6.461, 18.903], [9.114, 8.274, 11.358], [2.078, 1.735, 12.525], [2.142, 8.417, 16.827], [0.586, 4.606, 15.847], [4.516, -0.209, 18.435]]}, "run_times": ["melt and quench of 2 cells with the learned potential PET-MAD, 64 runs (167 atoms): 2,367 to 5,486 s each on 4 vCPUs (AMD EPYC, Intel Xeon).", "r²SCAN relaxation, 128 runs (167 atoms): 151 to 1,305 s each on 16 vCPUs (AMD EPYC, Intel Xeon).", "HSE06 single point, 4 runs (167 atoms): 779 to 1,494 s each on 16 vCPUs (AMD EPYC, Intel Xeon)."]}